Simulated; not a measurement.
{"formula": "MnFePt2", "space_group": "P4/mmm", "property": "magnetic moments under pressure", "method": {"name": "r²SCAN, from cells of slightly less and more volume with the shape and atoms relaxed, at 0 K", "program": "dft", "known_error": "In our tests of r²SCAN on three strongly magnetic metals, the net moment's fall with pressure was within 12% of the measured one in two of them, but three times too small in YFe₂, and in 29 crystals whose d ln m/d ln V was 1 or more, another meta-GGA found no magnetic order in half, and typically differed by a factor of two in the rest."}, "notes": ["The values leave out spin–orbit coupling.", "The remaining notes are on the crystal's structure and ground state.", "r²SCAN puts the magnetic metals Cr, Fe and Co too low in energy beside many of their compounds, so one that has been made can seem unstable, most of all where that element is among its competing phases.", "r²SCAN can give a metal moments that are too large, or that the real one lacks, and can choose the wrong order."], "structure": {"cell": {"a": 2.787, "c": 7.357}, "sites": [["Mn", "1a", 0, 0, 0], ["Fe", "1b", 0, 0, 0.5], ["Pt", "2h", 0.5, 0.5, 0.2543]], "relaxed_in": "r²SCAN", "starting_structure": "a calculated one from the Alexandria database"}, "values": {"log_moment_slope_with_log_volume": 0.45, "hydrostatic_bulk_modulus_GPa": 194}, "ground_state": {"method": "r²SCAN", "program": "dft", "energy_above_hull_meV_per_atom": 15, "magnetic_order": "ferrimagnetic"}, "notes_on_the_results": {"notes": ["With 2% less and more volume (steps of 0.02 in ln V), and the shape and atoms relaxed, in the same magnetic order, the pressure changes by +4.08 and −3.70 GPa, which is a bulk modulus of 194 GPa. Each 1% of volume changes a by 0.36% and c by 0.28%.", "The integral of the spin density's size, which is 2.05 μB per atom, changes by −0.93% when squeezed and by +0.89% when stretched, so d ln m/d ln V is 0.45. The net moment changes by −0.018 and +0.018 μB per formula unit."]}, "run_times": {"this_property": ["r²SCAN relaxation in a fixed cell, 7 runs (16 atoms, 392 k-points, spin-polarised): from 11 s (1 step) to 56 s (3 steps) on 16 vCPUs, summing to 3.6 min."]}}